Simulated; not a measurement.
{"formula": "C14H19NO3", "space_group": "P2_1", "property": "Bader charges", "method": {"name": "r²SCAN+rVV10, with Bader's analysis of the density", "program": "our DFT code", "known_error": "In our tests on over 100 crystals, our DFT code's and VASP's mean charges of an element differed by 0.01 e in the median, and by about 0.3 e at most, in perchlorates, where our DFT code's match a calculation with all the electrons."}, "notes": ["Sites are numbered by element in the order of the structure's list, and are given only where an element's atoms differ by 0.05 e or more.", "A Bader charge is not an oxidation state: in a salt it's usually smaller, and in an alloy it also counts how the atoms share the space.", "Our own script averages the atoms' charges, and gives any maximum of the density on a bond between two like atoms of a non-metal or metalloid to those atoms.", "The remaining notes are on the crystal's structure and ground state.", "In a crystal of molecules, the gap in r²SCAN+rVV10 was typically 35 to 45% narrower than by G₀W₀ in our tests."], "values": {"mean_charges_e": {"C": 0.22, "H": 0.1, "O": -1.22, "N": -1.27}, "charges_of_unlike_sites_e": {"C1": 0.38, "C2": -0.04, "C3": -0.04, "C4": -0.03, "C5": 0.35, "C6": 1.49, "C7": 0.54, "C8": -0.04, "C9": 0.05, "C10": -0.05, "C11": -0.02, "C12": -0.05, "C13": 0.52, "C14": -0.04, "H1": 0.05, "H2": 0.07, "H3": 0.02, "H4": 0.03, "H5": 0.05, "H6": 0.06, "H7": 0.62, "H8": 0.05, "H9": 0.62, "H10": 0.03, "H11": 0.01, "H12": 0.05, "H13": 0.03, "H14": 0.04, "H15": 0.09, "H16": 0.03, "H17": 0.01, "H18": 0.06, "H19": 0.0, "O1": -1.29, "O2": -1.19, "O3": -1.18}, "mean_basin_volumes_Å3": {"C": 9.2, "H": 6.2, "O": 16.8, "N": 10.8}}, "structure": {"cell": {"a": 6.027, "b": 8.208, "c": 13.194, "beta": 104.09}, "sites": [["C", "2a", 0.0213, -0.0052, 0.2092], ["C", "2a", 0.0219, 0.6058, 0.0764], ["C", "2a", 0.0684, 0.0833, 0.0303], ["C", "2a", 0.0689, 0.5256, 0.9067], ["C", "2a", 0.0855, 0.7825, 0.7405], ["C", "2a", 0.1632, 0.5561, 0.6481], ["C", "2a", 0.2021, 0.0035, 0.6278], ["C", "2a", 0.2478, 0.7002, 0.5986], ["C", "2a", 0.2566, 0.8377, 0.6778], ["C", "2a", 0.2513, 0.5737, 0.1206], ["C", "2a", 0.2801, 0, 0.2491], ["C", "2a", 0.2989, 0.4922, 0.952], ["C", "2a", 0.3728, 0.0509, 0.5644], ["C", "2a", 0.3906, 0.5172, 0.0579], ["H", "2a", 0.0359, 0.3734, 0.7746], ["H", "2a", 0.0876, 0.1468, 0.8746], ["H", "2a", 0.0312, 0.9977, 0.574], ["H", "2a", 0.0867, 0.3296, 0.2943], ["H", "2a", 0.1334, 0.8184, 0.8225], ["H", "2a", 0.1213, 0.7263, 0.5255], ["H", "2a", 0.1737, 0.2251, 0.6797], ["H", "2a", 0.2472, 0.1109, 0.0633], ["H", "2a", 0.2764, 0.2797, 0.5384], ["H", "2a", 0.3266, 0.973, 0.3325], ["H", "2a", 0.3491, 0.1195, 0.2373], ["H", "2a", 0.3231, 0.5926, 0.2034], ["H", "2a", 0.3592, 0.909, 0.2088], ["H", "2a", 0.4059, 0.4444, 0.9035], ["H", "2a", 0.4104, 0.675, 0.5796], ["H", "2a", 0.3944, 0.9492, 0.5141], ["H", "2a", 0.4273, 0.8428, 0.7312], ["H", "2a", 0.4303, 0.9924, 0.9077], ["H", "2a", 0.4597, 0.5744, 0.3815], ["O", "2a", 0.1596, 0.4127, 0.6172], ["O", "2a", 0.2027, 0.1161, 0.7099], ["O", "2a", 0.3007, 0.1857, 0.4971], ["N", "2a", 0.0886, 0.6052, 0.7308]], "relaxed_in": "r²SCAN+rVV10", "starting_structure": "a measured one from the Crystallography Open Database"}, "ground_state": {"method": "r²SCAN+rVV10", "program": "our DFT code", "energy_above_hull_meV_per_atom": 141, "magnetic_order": "none"}, "notes_on_the_results": {"notes": ["The basins leave out 3% of the cell, where the density is under 0.001 electrons per bohr³."]}, "run_times": {"this_property": ["Our DFT code, r²SCAN+rVV10 single point with Bader charges (74 atoms, 72 k-points): 55 s on 16 vCPUs (Intel Xeon)."]}}